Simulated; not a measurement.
{"material": "amorphous SiO₂/largely crystalline HfO₂ with an oxide layer of 75% Ca and 25% Sn", "family": "dipole layers between amorphous silica and largely crystalline hafnia", "design": {"dopant": "Sn", "codopant": "Ca", "share": 75}, "added_cations_1e14_per_cm2": {"Ca": 5.44, "Sn": 1.81}, "method": "Learned potentials made this structure. NEP89 quenched the two films, and PET-MAD relaxed them, and then, with every mass set to 25 u, melted the middle of the stack at 5000 K, held it at 3200 K for 4.5 ps, cooled it to 1400 K in 9 ps and then to 100 K, and relaxed it. r²SCAN at 500 eV (PAW, Γ point, dipole correction) then relaxed it for up to 12 steps, towards 0.12 eV/Å. Atoms tagged 0 stayed where the potentials put them, and those tagged 2 moved as one body. The undoped stacks' and crystalline oxides' values were calculated beforehand in the DFT code, with the same PAW files. A threshold shift is the vacuum step of a blank, which is the same stack with a layer of HfO₂, less this stack's.", "check_against_measurements": "This method missed its check: for six elements, differences between mean shifts were 0.32 V off, where 0.25 was allowed and predicting no change gives 0.44. That supports a large change's direction, and not its size. The other quantities are unchecked. No measured shift was compared for Ca. No measured shift was compared for Sn.", "limits": "There is no silicon channel, gate metal or fixed charge, and the layer was put at the interface by hand. The potentials have no explicit long-range electrostatics. PET-MAD's energies favour large dipoles more than r²SCAN's do, so it probably exaggerates differences between layers. The slab's free faces can set its gap. The melt's height is fixed by an assumed volume for each oxide, which the added thickness mostly repeats.", "note": "This is one small glass. Its step scatters from glass to glass by 0.6 to 1.2 V, depending on the layer, so only the mean of many is a prediction. A state's shares are as the DFT code divides it among the atoms, and another division would give other shares.", "zero_of_the_shifts": "The blank only adds HfO₂ to HfO₂, which should shift nothing, yet its vacuum step lies 0.26 ± 0.05 V from that of the stack with no layer, for an unknown cause. So the zero of these shifts is unsure by about that much, and those from the blank were mostly more negative than the measured ones.", "threshold_shift_of_all_cells_V": {"mean": -0.666, "standard_error": 0.08, "cells": 123, "mean_from_the_stack_with_no_layer": -0.394}, "r2SCAN": {"vacuum_step_hafnia_less_silica_eV": -1.472, "slab_gap_eV": 3.424, "highest_filled_state_shares": {"Si": 0.04, "O": 0.94, "Hf": 0.0, "Ca": 0.01, "Sn": 0.0}, "lowest_empty_state_shares": {"Si": 0.01, "O": 0.56, "Hf": 0.15, "Ca": 0.03, "Sn": 0.24}, "threshold_shift_V": 0.068, "largest_force_left_eV_per_angstrom": 0.725, "dopants": {"Ca": {"effective_coordination_number": 5.64, "oxygen_bond_angstrom": 2.411, "share_of_its_oxygens_on_Si": 0.46, "share_of_its_oxygens_on_Hf": 0.54}, "Sn": {"effective_coordination_number": 4.65, "oxygen_bond_angstrom": 2.011, "share_of_its_oxygens_on_Si": 0.2, "share_of_its_oxygens_on_Hf": 0.7}}, "Si_O_Si_bridges": 44, "oxygens_on_one_Si": 8, "O_O_bonds": 0}, "structure_from_the_learned_potentials": {"cell_angstrom": [10.5, 10.5, 28.0], "elements": "Si O Si O O Si Si O Si O O O O Si O Si O O O O Si O Si O O Si Si Si O O O O Si O O Si O O O Si O O O Si O Si O O O O O O O Si Si O O O O O O O Si Si Si O Si O O Si O O O Hf O O O Hf Hf O Hf O O O O O O O O O O Hf O O O Hf O O O Hf O O O O O Hf O O O Hf O Hf O Hf Hf O Hf O O O O O Hf Hf O Hf Hf O O O Hf O Hf Hf O O Hf O O O Hf O Hf Hf O O O O Ca O O Ca O O O O Ca Ca Sn Ca Sn Ca", "tags": "000011000110111111111010000111101010110101001101010011001110000000001100122111212212122122211111112122112221221221221211122211112212211221222111111111111111111111", "positions_angstrom": [[4.75, 7.036, 8.367], [2.42, 5.132, 5.621], [0.911, 1.338, 5.886], [9.968, 1.146, 5.117], [6.518, 0.252, 12.275], [7.358, 5.676, 9.011], [4.015, 5.354, 5.999], [6.361, 6.863, 8.577], [9.177, 10.267, 5.55], [10.194, 8.025, 9.544], [4.466, 1.849, 11.293], [8.077, 5.046, 7.72], [0.783, 4.44, 10.271], [3.472, 2.047, 9.966], [6.572, 4.64, 10.001], [9.012, 5.948, 13.091], [2.403, 7.726, 11.736], [9.441, 7.278, 12.196], [4.257, 1.2, 8.814], [2.086, 8.788, 9.225], [1.932, 4.638, 9.154], [4.184, 5.686, 7.608], [3.1, 8.479, 10.454], [8.884, 2.545, 7.832], [4.571, 6.675, 5.211], [6.017, 2.934, 5.974], [1.333, 4.062, 6.215], [6.094, 1.459, 11.324], [1.602, 7.534, 14.269], [9.789, 4.05, 18.323], [2.066, 1.312, 10.373], [9.097, 10.41, 7.19], [10.319, 3.862, 11.411], [2.568, 8.235, 5.23], [7.615, 5.292, 12.471], [8.727, 3.839, 6.859], [0.333, 10.29, 11.844], [6.651, 1.173, 9.762], [7.56, 3.459, 5.769], [9.025, 7.653, 10.61], [10.188, 4.301, 6.222], [6.714, 2.836, 11.924], [1.618, 2.688, 5.38], [0.97, 7.788, 8.583], [1.662, 6.254, 8.78], [0.528, 1.033, 10.892], [4.386, 8.223, 7.307], [8.855, 3.702, 10.779], [6.209, 0.022, 7.226], [9.938, 0.944, 9.655], [0.701, 8.116, 7.048], [10.209, 9.089, 5.03], [3.622, 6.119, 13.504], [2.949, 7.545, 13.279], [6.171, 10.5, 5.596], [0.667, 1.459, 7.486], [8.488, 6.279, 9.968], [3.174, 3.679, 9.767], [4.206, 7.37, 9.85], [5.818, 1.536, 5.135], [7.659, 10.104, 5.02], [1.819, 3.884, 7.736], [4.148, 8.184, 5.684], [5.887, 1.155, 8.336], [1.2, 8.951, 5.744], [4.926, 4.071, 5.581], [9.696, 1.158, 8.076], [5.078, 9.391, 5.095], [0.276, 2.377, 11.848], [7.401, 4.144, 11.319], [1.77, 10.483, 5.756], [5.759, 2.565, 7.545], [4.514, 7.327, 18.852], [4.388, 2.442, 22.556], [0.387, 9.446, 20.967], [4.656, 4.456, 18.827], [9.959, 1.354, 16.874], [5.603, 9.245, 18.851], [7.054, 7.692, 21.453], [3.881, 9.666, 18.091], [4.39, 5.941, 22.555], [3.244, 0.693, 22.977], [6.602, 0.625, 19.215], [5.686, 7.69, 22.925], [4.045, 7.745, 16.078], [0.39, 5.944, 20.967], [5.638, 9.445, 20.969], [9.381, 0.758, 19.249], [0.435, 4.192, 22.922], [8.164, 2.442, 21.164], [8.166, 5.942, 21.162], [2.95, 7.903, 17.732], [6.984, 7.736, 19.36], [9.257, 8.948, 14.903], [1.749, 2.544, 17.312], [6.068, 5.984, 18.807], [7.067, 4.244, 19.343], [9.119, 9.159, 17.656], [8.494, 4.192, 22.975], [0.304, 5.774, 18.682], [5.635, 2.443, 20.969], [3.246, 7.693, 22.977], [6.622, 9.467, 16.999], [1.319, 7.788, 19.284], [0.384, 2.441, 20.964], [9.639, 2.441, 22.552], [3.243, 4.193, 22.98], [1.318, 9.086, 17.05], [5.685, 4.191, 22.925], [9.642, 9.441, 22.555], [1.465, 0.635, 19.304], [9.639, 5.941, 22.552], [0.438, 0.693, 22.924], [5.931, 2.646, 18.759], [1.802, 4.192, 21.451], [2.916, 9.443, 21.165], [0.271, 2.335, 18.777], [5.638, 5.942, 20.968], [6.828, 6.223, 16.937], [6.076, 3.688, 15.006], [1.61, 4.103, 19.362], [8.496, 0.694, 22.98], [4.39, 9.442, 22.554], [7.052, 0.692, 21.454], [9.59, 6.569, 17.309], [8.2, 0.53, 17.666], [8.209, 7.687, 16.26], [7.92, 8.765, 10.876], [2.913, 2.443, 21.166], [2.917, 5.941, 21.165], [3.029, 4.089, 17.788], [5.686, 0.694, 22.926], [1.802, 0.692, 21.45], [0.268, 9.587, 18.844], [3.618, 4.477, 15.942], [8.164, 9.443, 21.171], [1.804, 7.692, 21.451], [4.443, 2.376, 17.438], [8.495, 7.69, 22.979], [0.437, 7.694, 22.923], [7.052, 4.192, 21.451], [6.635, 8.046, 14.657], [0.986, 2.026, 15.534], [4.574, 2.594, 15.429], [8.795, 6.19, 14.666], [4.783, 0.591, 14.947], [1.251, 0.244, 14.51], [0.055, 3.644, 15.168], [1.853, 4.954, 14.484], [1.987, 5.921, 17.531], [3.955, 8.817, 13.586], [8.534, 4.22, 16.296], [10.249, 4.879, 12.701], [3.957, 9.685, 11.012], [2.715, 2.512, 14.456], [7.304, 2.325, 17.338], [5.363, 5.841, 15.017], [3.099, 0.476, 12.962], [0.68, 9.027, 15.187], [8.796, 9.831, 12.699], [5.186, 9.216, 15.338], [5.816, 8.697, 11.767]]}, "structure_after_r2SCAN": {"cell_angstrom": [10.5, 10.5, 28.0], "elements": "Si O Si O O Si Si O Si O O O O Si O Si O O O O Si O Si O O Si Si Si O O O O Si O O Si O O O Si O O O Si O Si O O O O O O O Si Si O O O O O O O Si Si Si O Si O O Si O O O Hf O O O Hf Hf O Hf O O O O O O O O O O Hf O O O Hf O O O Hf O O O O O Hf O O O Hf O Hf O Hf Hf O Hf O O O O O Hf Hf O Hf Hf O O O Hf O Hf Hf O O Hf O O O Hf O Hf Hf O O O O Ca O O Ca O O O O Ca Ca Sn Ca Sn Ca", "tags": "000011000110111111111010000111101010110101001101010011001110000000001100122111212212122122211111112122112221221221221211122211112212211221222111111111111111111111", "positions_angstrom": [[4.75, 7.036, 8.367], [2.42, 5.132, 5.621], [0.911, 1.338, 5.886], [9.968, 1.146, 5.117], [6.462, 0.244, 12.172], [7.368, 5.685, 9.004], [4.015, 5.354, 5.999], [6.361, 6.863, 8.577], [9.177, 10.267, 5.55], [10.185, 8.064, 9.489], [4.49, 1.859, 11.206], [8.077, 5.046, 7.72], [0.685, 4.347, 10.152], [3.428, 1.992, 9.936], [6.571, 4.668, 10.004], [9.134, 5.923, 12.955], [2.461, 7.758, 11.701], [9.523, 7.267, 12.107], [4.25, 1.173, 8.786], [2.101, 8.784, 9.2], [1.905, 4.618, 9.15], [4.184, 5.686, 7.608], [3.143, 8.476, 10.399], [8.884, 2.545, 7.832], [4.571, 6.675, 5.211], [6.017, 2.934, 5.974], [1.333, 4.062, 6.215], [6.11, 1.474, 11.247], [1.944, 7.25, 14.19], [10.412, 3.822, 17.962], [2.063, 1.194, 10.386], [9.097, 10.41, 7.19], [10.297, 3.752, 11.333], [2.568, 8.235, 5.23], [7.659, 5.303, 12.439], [8.727, 3.839, 6.859], [0.166, 10.2, 11.841], [6.701, 1.233, 9.717], [7.56, 3.459, 5.769], [9.044, 7.667, 10.552], [10.188, 4.301, 6.222], [6.65, 2.859, 11.927], [1.618, 2.688, 5.38], [0.97, 7.788, 8.583], [1.644, 6.246, 8.814], [0.5, 0.926, 10.91], [4.386, 8.223, 7.307], [8.807, 3.597, 10.762], [6.209, 0.022, 7.226], [9.942, 0.921, 9.642], [0.701, 8.116, 7.048], [10.209, 9.089, 5.03], [4.03, 6.068, 13.102], [3.215, 7.436, 13.125], [6.171, 10.5, 5.596], [0.667, 1.459, 7.486], [8.527, 6.266, 9.94], [3.111, 3.629, 9.788], [4.188, 7.305, 9.838], [5.818, 1.536, 5.135], [7.659, 10.104, 5.02], [1.819, 3.884, 7.736], [4.148, 8.184, 5.684], [5.887, 1.155, 8.336], [1.2, 8.951, 5.744], [4.926, 4.071, 5.581], [9.696, 1.158, 8.076], [5.078, 9.391, 5.095], [0.292, 2.308, 11.822], [7.393, 4.129, 11.302], [1.77, 10.483, 5.756], [5.759, 2.565, 7.545], [5.01, 7.242, 18.534], [5.031, 2.233, 22.141], [1.031, 9.237, 20.552], [5.2, 4.243, 18.481], [10.584, 1.075, 16.484], [6.222, 9.022, 18.416], [7.697, 7.483, 21.038], [4.736, 9.38, 17.09], [5.034, 5.732, 22.14], [3.888, 0.484, 22.562], [7.205, 0.399, 18.813], [6.33, 7.482, 22.51], [4.673, 7.227, 15.674], [1.033, 5.735, 20.552], [6.282, 9.236, 20.554], [10.031, 0.586, 18.88], [1.078, 3.983, 22.507], [8.807, 2.233, 20.749], [8.81, 5.734, 20.747], [3.516, 7.568, 17.211], [7.556, 7.534, 18.919], [9.652, 8.845, 14.821], [2.343, 2.335, 16.905], [6.537, 5.775, 18.43], [7.647, 4.076, 18.91], [9.766, 8.919, 17.499], [9.138, 3.984, 22.56], [0.939, 5.525, 18.34], [6.279, 2.234, 20.554], [3.89, 7.484, 22.562], [7.356, 9.174, 16.651], [1.99, 7.556, 18.883], [1.028, 2.232, 20.55], [10.283, 2.232, 22.137], [3.887, 3.984, 22.565], [1.949, 8.875, 16.659], [6.329, 3.982, 22.51], [10.286, 9.232, 22.14], [2.156, 0.441, 18.901], [10.282, 5.732, 22.137], [1.081, 0.484, 22.509], [6.56, 2.437, 18.354], [2.446, 3.984, 21.036], [3.56, 9.234, 20.75], [0.894, 2.118, 18.386], [6.282, 5.733, 20.553], [7.295, 6.083, 16.6], [6.794, 3.53, 14.806], [2.252, 3.893, 18.958], [9.14, 0.485, 22.565], [5.033, 9.234, 22.139], [7.696, 0.484, 21.039], [10.151, 6.368, 17.099], [8.858, 0.288, 17.302], [8.772, 7.497, 16.198], [7.918, 8.739, 10.818], [3.557, 2.234, 20.752], [3.56, 5.732, 20.75], [3.638, 3.842, 17.358], [6.33, 0.485, 22.512], [2.446, 0.483, 21.035], [0.964, 9.374, 18.471], [4.264, 4.302, 15.545], [8.808, 9.234, 20.756], [2.448, 7.483, 21.036], [5.064, 2.197, 17.048], [9.139, 7.481, 22.564], [1.08, 7.485, 22.508], [7.695, 3.983, 21.036], [6.863, 8.214, 13.961], [1.526, 1.878, 15.139], [5.22, 2.453, 15.042], [9.026, 6.131, 14.536], [5.332, 0.467, 14.718], [1.728, 0.074, 14.172], [0.594, 3.514, 14.861], [2.439, 4.778, 14.201], [2.563, 5.675, 17.085], [4.091, 8.752, 13.545], [9.005, 4.006, 15.936], [10.275, 4.814, 12.568], [4.069, 9.648, 10.9], [3.258, 2.375, 14.134], [7.954, 2.084, 16.986], [6.003, 5.713, 14.511], [3.59, 0.376, 12.826], [1.088, 8.902, 14.855], [8.651, 9.656, 12.786], [5.535, 9.058, 15.177], [5.895, 8.581, 11.74]]}, "run_times": ["melt and quench of 2 cells with the learned potential PET-MAD, 64 runs (162 atoms): 1,901 to 6,134 s each on 4 vCPUs (AMD EPYC, Intel Xeon).", "r²SCAN relaxation, 128 runs (162 atoms): 123 to 1,045 s each on 16 vCPUs (AMD EPYC, Intel Xeon).", "HSE06 single point, 4 runs (162 atoms): 644 to 1,051 s each on 16 vCPUs (Intel Xeon)."]}